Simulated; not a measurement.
{"formula": "CaTi4N6", "space_group": "Cmcm", "property": "Bader charges", "method": {"name": "r²SCAN, with Bader's analysis of the density", "program": "our DFT code", "known_error": "In our tests on over 100 crystals, our DFT code's and VASP's mean charges of an element differed by 0.01 e in the median, and by about 0.3 e at most, in perchlorates, where our DFT code's match a calculation with all the electrons."}, "notes": ["Sites are numbered by element in the order of the structure's list, and are given only where an element's atoms differ by 0.05 e or more.", "A Bader charge is not an oxidation state: in a salt it's usually smaller, and in an alloy it also counts how the atoms share the space.", "Our own script averages the atoms' charges, and gives any maximum of the density on a bond between two like atoms of a non-metal or metalloid to those atoms."], "values": {"mean_charges_e": {"Ca": 1.48, "Ti": 2.05, "N": -1.61}, "charges_of_unlike_sites_e": {"N1": -1.69, "N2": -1.49, "N3": -1.69, "N4": -1.55}, "mean_basin_volumes_Å3": {"Ca": 10.8, "Ti": 7.5, "N": 12.7}}, "structure": {"cell": {"a": 2.992, "b": 9.951, "c": 15.671}, "sites": [["Ca", "4c", 0, 0.1512, 0.25], ["Ti", "8f", 0, 0.1045, 0.6378], ["Ti", "8f", 0, 0.3702, 0.5493], ["N", "4a", 0, 0, 0], ["N", "4c", 0, 0.8326, 0.25], ["N", "8f", 0, 0.2629, 0.0818], ["N", "8f", 0, 0.4726, 0.6516]], "relaxed_in": "r²SCAN", "starting_structure": "a calculated one from the Alexandria database"}, "ground_state": {"method": "r²SCAN", "program": "our DFT code", "energy_above_hull_meV_per_atom": 0, "magnetic_order": "none"}, "notes_on_the_results": {"notes": ["The remaining notes are on the crystal's structure and ground state.", "At its size, the gap in r²SCAN is typically 20 to 40% too narrow, by our tests, and can be under half the real one."]}, "run_times": {"this_property": ["Our DFT code, r²SCAN single point with Bader charges (22 atoms, 216 k-points): 12 s on 16 vCPUs (AMD EPYC)."]}}